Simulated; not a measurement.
{"material": "amorphous B₀.₇Sc₀.₃O₁.₅ on 4H-SiC", "family": "amorphous insulators on GaN and silicon carbide", "design": {"channel": "4H-SiC", "host": "B", "guest": "Sc", "share": 0.3, "nitrogen": 0}, "what": "one cell of amorphous B₀.₇Sc₀.₃O₁.₅", "formula": "Sc15B35O75", "method": "Quenched from the melt with the learned potential PET-MAD, which also gave the vibrations, and relaxed with its cell in r²SCAN (our DFT code). The gap with vibrations is from one snapshot, so its difference from the gap at rest is noisy. A gap is at Γ. It passes over one filled level for every 20 anions, and up to as many empty ones that are spread over fewer than ten atoms. The optical permittivity is from r²SCAN in VASP.", "check_against_measurements": {"summary": "Barriers for holes were compared with 18 photoemission values from three groups, mostly of simple oxides on GaN. A change of insulator within one group's values was 0.63 eV off, against 1.03 eV for predicting no change, but among the metal oxides alone it was hardly better than predicting no change. Barriers for electrons failed the same check (1.6 eV off, no better than no change), and oxynitrides, the interface's own dipole and the other properties are unchecked.", "properties": {"barrier for holes": {"bar": "missed, with an error in a change of 0.63 eV, where 0.5 was allowed and predicting no change gives 1.03", "least_change_taken_as_resolved": "0.65 eV"}}, "failed": {"barrier for electrons": "an error in a change of 1.63 eV, against a bar of 0.50 and 1.60 for predicting no change"}}, "known_limit": "Against 12 measured cases on GaN and SiC, ten of this method's conduction edges were within about 0.8 eV, as often high as low. MgO's was about 3 eV too low, and that of an oxide of Al and Ti 1.5 eV too high. So a change in the barrier for electrons between insulators was no better than predicting none.", "caveats": ["By our own rule, a cell is partly crystallised if its cations' strongest Bragg peak is over half a perfect crystal's. Glassy ones have 0.15 to 0.4 of it, and some lie between.", "The hybrid's gaps of these glasses can miss those of real films by about 2 eV either way. Silica's is 9.9 eV against a measured 8.9 (Afanas'ev and Stesmans, 2000), and MgO's barriers on GaN are 2.3 eV for holes and 0.1 for electrons, against a measured 1.2 and 2.8 (Supardan and colleagues, 2019)."], "quench_ps": 14.4, "partly_crystallised": false, "density_g_cm3": 2.37, "optical_permittivity_zz": 2.679, "gap_ev": {"r2scan": 4.799, "hse06": 6.161, "dielectric_dependent_pbe0": 8.15, "dielectric_dependent_pbe0_with_vibrations": 7.811}, "cations": {"B": {"anions_around": 3.057, "median_bond_angstrom": 1.376}, "Sc": {"anions_around": 6.467, "median_bond_angstrom": 2.143}}, "largest_force_left_ev_angstrom": 0.06, "structure_from_learned_potential": {"lattice_angstrom": [[11.816, 0.0, 0.0], [0.0, 11.816, 0.0], [0.0, 0.0, 11.816]], "sites_fractional": [["B", 0.6919, 0.5504, 0.7831], ["O", 0.864, 0.453, 0.1742], ["O", 0.6271, 0.645, 0.0223], ["O", 0.4507, 0.0257, 0.5447], ["B", 0.2369, 0.4902, 0.39], ["O", 0.14, 0.9119, 0.0407], ["O", 0.8373, 0.9566, 0.6383], ["B", 0.8148, 0.0642, 0.7127], ["O", 0.0625, 0.3521, 0.2788], ["Sc", 0.3965, 0.993, 0.7088], ["B", 0.1571, 0.7378, 0.5603], ["O", 0.3755, 0.6508, 0.728], ["O", 0.1324, 0.1905, 0.3917], ["B", 0.3852, 0.0501, 0.4561], ["O", 0.2725, 0.9404, 0.8936], ["Sc", 0.2325, 0.0718, 0.2892], ["O", 0.5107, 0.0994, 0.7684], ["O", 0.9236, 0.0911, 0.7676], ["O", 0.8335, 0.8589, 0.4607], ["O", 0.7268, 0.0321, 0.7886], ["O", 0.925, 0.5484, 0.4304], ["B", 0.2279, 0.4341, 0.5837], ["O", 0.6788, 0.4501, 0.8357], ["Sc", 0.6028, 0.0903, 0.6232], ["O", 0.3349, 0.4422, 0.3685], ["B", 0.2482, 0.9423, 0.0084], ["O", 0.3549, 0.6054, 0.2114], ["O", 0.4529, 0.2658, 0.2487], ["Sc", 0.6057, 0.1071, 0.9098], ["O", 0.5304, 0.6811, 0.3557], ["B", 0.7792, 0.932, 0.5303], ["B", 0.5736, 0.8023, 0.629], ["O", 0.3302, 0.9657, 0.0843], ["B", 0.6705, 0.7097, 0.9367], ["B", 0.0144, 0.1092, 0.6932], ["O", 0.4503, 0.8076, 0.055], ["Sc", 0.983, 0.8216, 0.9438], ["B", 0.606, 0.6308, 0.2832], ["O", 0.9533, 0.4929, 0.6277], ["O", 0.9313, 0.3138, 0.036], ["B", 0.4407, 0.9224, 0.0424], ["B", 0.1101, 0.2492, 0.2943], ["B", 0.3819, 0.5818, 0.8186], ["O", 0.7159, 0.6679, 0.2709], ["O", 0.7755, 0.1571, 0.6411], ["B", 0.1977, 0.6424, 0.8746], ["O", 0.7332, 0.0777, 0.0355], ["B", 0.5696, 0.6966, 0.4623], ["O", 0.0892, 0.8864, 0.8202], ["B", 0.4953, 0.1819, 0.3095], ["O", 0.8761, 0.6951, 0.0696], ["O", 0.0464, 0.0317, 0.6132], ["O", 0.2691, 0.0341, 0.458], ["O", 0.0736, 0.2047, 0.7032], ["Sc", 0.9846, 0.2529, 0.8658], ["O", 0.8841, 0.3164, 0.5751], ["B", 0.2437, 0.6156, 0.2227], ["O", 0.5417, 0.8793, 0.7056], ["B", 0.3636, 0.3992, 0.0242], ["O", 0.6838, 0.7581, 0.6457], ["O", 0.2498, 0.3178, 0.5931], ["O", 0.7545, 0.4201, 0.019], ["B", 0.1221, 0.6094, 0.0657], ["O", 0.6711, 0.6429, 0.4868], ["B", 0.9369, 0.7333, 0.1596], ["O", 0.5093, 0.9971, 0.9945], ["B", 0.6513, 0.2049, 0.4362], ["B", 0.3224, 0.2617, 0.6722], ["O", 0.4163, 0.0953, 0.348], ["O", 0.2498, 0.6861, 0.5733], ["O", 0.9103, 0.3644, 0.7731], ["O", 0.061, 0.7801, 0.5472], ["O", 0.7022, 0.655, 0.8371], ["O", 0.2857, 0.382, 0.1081], ["O", 0.1119, 0.6578, 0.955], ["O", 0.3602, 0.3416, 0.9233], ["O", 0.5833, 0.2219, 0.5263], ["O", 0.6083, 0.1736, 0.3332], ["O", 0.1249, 0.276, 0.936], ["O", 0.5143, 0.7636, 0.5373], ["O", 0.0741, 0.5125, 0.0986], ["Sc", 0.8319, 0.7057, 0.3997], ["B", 0.7224, 0.6476, 0.6009], ["O", 0.2555, 0.5027, 0.6688], ["Sc", 0.4225, 0.4284, 0.2266], ["Sc", 0.1699, 0.1478, 0.5575], ["Sc", 0.7306, 0.8543, 0.7846], ["O", 0.1508, 0.1952, 0.1974], ["O", 0.6785, 0.9786, 0.5186], ["O", 0.3045, 0.1488, 0.6696], ["Sc", 0.4607, 0.6441, 0.0783], ["Sc", 0.7471, 0.5764, 0.1229], ["O", 0.5739, 0.547, 0.2112], ["O", 0.1762, 0.6603, 0.7647], ["O", 0.8456, 0.6535, 0.5746], ["O", 0.1839, 0.6746, 0.1399], ["O", 0.2471, 0.9093, 0.7004], ["O", 0.6859, 0.8214, 0.94], ["O", 0.001, 0.8292, 0.1368], ["O", 0.1756, 0.4736, 0.4871], ["O", 0.9425, 0.6804, 0.2613], ["B", 0.8543, 0.3861, 0.0765], ["B", 0.9145, 0.388, 0.6633], ["O", 0.6503, 0.2715, 0.9213], ["O", 0.4506, 0.4911, 0.8225], ["Sc", 0.9892, 0.874, 0.6757], ["O", 0.4007, 0.3205, 0.7302], ["B", 0.8103, 0.2315, 0.5552], ["O", 0.3046, 0.6037, 0.9105], ["B", 0.4054, 0.3828, 0.8264], ["B", 0.0987, 0.8945, 0.1511], ["B", 0.2658, 0.6248, 0.6826], ["B", 0.9104, 0.5575, 0.5445], ["O", 0.9091, 0.9698, 0.9874], ["O", 0.7678, 0.2192, 0.4483], ["O", 0.1402, 0.9406, 0.2439], ["O", 0.1813, 0.565, 0.3104], ["O", 0.8941, 0.8075, 0.8022], ["B", 0.2012, 0.9097, 0.8032], ["O", 0.4505, 0.4699, 0.0521], ["Sc", 0.1169, 0.3328, 0.0844], ["O", 0.6958, 0.5526, 0.6683], ["B", 0.6923, 0.3751, 0.9223], ["B", 0.8185, 0.0206, 0.0129], ["Sc", 0.9987, 0.5072, 0.2752]]}, "structure_after_r2scan": {"lattice_angstrom": [[12.704, -0.464, -0.3], [-0.464, 10.636, 0.007], [-0.3, 0.007, 11.708]], "sites_fractional": [["B", 0.7042, 0.5332, 0.7963], ["O", 0.8781, 0.4484, 0.1733], ["O", 0.64, 0.6472, 0.0328], ["O", 0.4318, 0.9709, 0.5735], ["B", 0.2523, 0.5011, 0.3842], ["O", 0.1494, 0.9303, 0.0281], ["O", 0.8174, 0.9554, 0.6227], ["B", 0.8044, 0.075, 0.6948], ["O", 0.0568, 0.3553, 0.2994], ["Sc", 0.3787, 0.9842, 0.7325], ["B", 0.1635, 0.7803, 0.5637], ["O", 0.3597, 0.7574, 0.767], ["O", 0.1433, 0.1968, 0.4153], ["B", 0.3877, 0.0205, 0.4784], ["O", 0.2534, 0.9638, 0.8685], ["Sc", 0.2381, 0.0884, 0.3057], ["O", 0.5198, 0.043, 0.7847], ["O", 0.9127, 0.1166, 0.7286], ["O", 0.8237, 0.853, 0.4455], ["O", 0.7408, 0.0349, 0.7878], ["O", 0.9567, 0.5645, 0.4254], ["B", 0.2593, 0.4786, 0.5944], ["O", 0.6628, 0.4297, 0.8497], ["Sc", 0.5902, 0.0385, 0.6249], ["O", 0.3218, 0.4213, 0.3579], ["B", 0.248, 0.9365, 0.9842], ["O", 0.361, 0.596, 0.1799], ["O", 0.3757, 0.1951, 0.2555], ["Sc", 0.6252, 0.0474, 0.9243], ["O", 0.5558, 0.5485, 0.382], ["B", 0.7638, 0.9235, 0.5116], ["B", 0.6127, 0.7456, 0.6218], ["O", 0.3345, 0.9125, 0.0462], ["B", 0.6643, 0.717, 0.9384], ["B", 0.0041, 0.1239, 0.6647], ["O", 0.445, 0.7674, 0.964], ["Sc", 0.9886, 0.8445, 0.9281], ["B", 0.6082, 0.5502, 0.2823], ["O", 0.9962, 0.4896, 0.6202], ["O", 0.9272, 0.2966, 0.0337], ["B", 0.4352, 0.8891, 0.0112], ["B", 0.1032, 0.2459, 0.3172], ["B", 0.3753, 0.695, 0.8757], ["O", 0.7087, 0.609, 0.2732], ["O", 0.7458, 0.1604, 0.6256], ["B", 0.1811, 0.6769, 0.8734], ["O", 0.7598, 0.0443, 0.0565], ["B", 0.6056, 0.5917, 0.4806], ["O", 0.0701, 0.9234, 0.7964], ["B", 0.4556, 0.1601, 0.3287], ["O", 0.8724, 0.7248, 0.0451], ["O", 0.02, 0.0396, 0.5822], ["O", 0.2842, 0.0492, 0.4708], ["O", 0.0826, 0.2086, 0.7016], ["Sc", 0.98, 0.2317, 0.8681], ["O", 0.8584, 0.342, 0.5796], ["B", 0.2611, 0.6191, 0.2005], ["O", 0.5876, 0.8405, 0.685], ["B", 0.3204, 0.3907, 0.0118], ["O", 0.7218, 0.7299, 0.6313], ["O", 0.2746, 0.3508, 0.6089], ["O", 0.7678, 0.4117, 0.018], ["B", 0.1213, 0.6229, 0.0572], ["O", 0.712, 0.5739, 0.4963], ["B", 0.9335, 0.7549, 0.1417], ["O", 0.5141, 0.9751, 0.0253], ["B", 0.5955, 0.2422, 0.4609], ["B", 0.3453, 0.3, 0.6916], ["O", 0.4441, 0.0432, 0.38], ["O", 0.2583, 0.7551, 0.5875], ["O", 0.9262, 0.3721, 0.7784], ["O", 0.0677, 0.7902, 0.5389], ["O", 0.6972, 0.6537, 0.8413], ["O", 0.2588, 0.3675, 0.1023], ["O", 0.0948, 0.6747, 0.9469], ["O", 0.2924, 0.4095, 0.8994], ["O", 0.5446, 0.1956, 0.5496], ["O", 0.5409, 0.2461, 0.3518], ["O", 0.1094, 0.2387, 0.9524], ["O", 0.5523, 0.6593, 0.5544], ["O", 0.0677, 0.5193, 0.097], ["Sc", 0.8294, 0.6821, 0.3935], ["B", 0.7654, 0.6134, 0.6079], ["O", 0.286, 0.5581, 0.6828], ["Sc", 0.4017, 0.3918, 0.2229], ["Sc", 0.1885, 0.1458, 0.5844], ["Sc", 0.742, 0.8446, 0.7742], ["O", 0.1246, 0.182, 0.2183], ["O", 0.6676, 0.9582, 0.4933], ["O", 0.3331, 0.1739, 0.6939], ["Sc", 0.4798, 0.592, 0.054], ["Sc", 0.7736, 0.583, 0.1196], ["O", 0.5537, 0.497, 0.1912], ["O", 0.1708, 0.6994, 0.7604], ["O", 0.8769, 0.6475, 0.5774], ["O", 0.1991, 0.6863, 0.1238], ["O", 0.2105, 0.9759, 0.676], ["O", 0.6712, 0.8421, 0.9265], ["O", 0.0167, 0.8428, 0.1262], ["O", 0.2177, 0.5194, 0.4915], ["O", 0.9143, 0.6901, 0.2397], ["B", 0.8617, 0.375, 0.0753], ["B", 0.9259, 0.3967, 0.6676], ["O", 0.6571, 0.2323, 0.9449], ["O", 0.431, 0.5738, 0.8705], ["Sc", 0.9632, 0.869, 0.646], ["O", 0.4125, 0.3821, 0.7559], ["B", 0.7682, 0.2662, 0.5606], ["O", 0.2753, 0.6621, 0.9264], ["B", 0.3765, 0.4585, 0.8359], ["B", 0.1209, 0.9001, 0.1406], ["B", 0.272, 0.6902, 0.7002], ["B", 0.9491, 0.5609, 0.541], ["O", 0.9325, 0.0237, 0.9646], ["O", 0.7001, 0.2913, 0.4698], ["O", 0.1747, 0.9289, 0.2361], ["O", 0.2057, 0.5774, 0.2972], ["O", 0.8944, 0.8069, 0.7942], ["B", 0.1726, 0.9557, 0.7798], ["O", 0.4268, 0.4086, 0.0443], ["Sc", 0.0981, 0.3157, 0.0928], ["O", 0.7489, 0.5224, 0.6947], ["B", 0.6931, 0.3496, 0.9343], ["B", 0.8463, 0.0363, 0.0142], ["Sc", 0.0138, 0.52, 0.2693]]}, "run_times": ["r²SCAN and HSE06 on the channel's crystal in our DFT code (8 atoms): 8 s on 16 vCPUs (Intel Xeon).", "melt, quench and vibrations of the glass with PET-MAD, 6 runs (125 atoms): 2,438 to 2,941 s each on 4 vCPUs (AMD EPYC).", "r²SCAN relaxation of the glass in our DFT code, 6 runs (125 atoms): 363 to 1,267 s each on 16 vCPUs (AMD EPYC, Intel Xeon).", "levels of the glass in our DFT code, once with HSE06 and twice with dielectric-dependent PBE0, 6 runs (125 atoms): 294 to 540 s each on 16 vCPUs (AMD EPYC).", "melt and quench of the insulator on the channel with PET-MAD, 10 runs (295 atoms): 1,328 to 2,166 s each on 16 vCPUs (AMD EPYC).", "r²SCAN relaxation of the stack in our DFT code, 10 runs (391 atoms): 199 to 843 s each on 16 vCPUs (Intel Xeon)."]}